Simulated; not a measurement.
{"material": "TaB₂ on InGaAs₂(001)", "family": "semiconductors under one contact", "design": {"semiconductor": "InGaAs2", "face": "(001)", "contact": "TaB2"}, "name": "TaB₂ on InGaAs₂(001)", "semiconductor": "InGaAs2", "semiconductor_face": "(001)", "contact": "TaB2", "contact_structure": "AlB₂ type", "contact_space_group": "P6/mmm", "spin": "none, so any magnetic order is left out", "terminating_element": null, "segregated_element": null, "method": "Periodic cells of alternating semiconductor and contact, each with two interfaces and its own orientation of the contact, which takes the strain. The learned potential PET-MAD chose each cell's endings and arrangement. Our DFT code then relaxed all but the semiconductor's middle in r²SCAN (PAW, 480 eV). A barrier joins r²SCAN's Fermi level to the bulk's HSE06 band edges through the electrostatic potential in that middle, with spin–orbit coupling in the valence edge. It and the interface energy are means of the cell's two interfaces. The interface energy is against the bulk semiconductor and the strained contact, whose strain energy is the learned potential's, at the chemical potentials given, which are in the middle of any range that is left free, and against the pure element for any added atoms. That with no reservoir has each cell at the potentials that favour it least, of those that the two crystals allow with the difference between the two mixed elements held as given. A relaxation has settled once its forces are under 0.12 eV/Å and the next step promises under 0.03 eV, or once they are under 0.35 eV/Å and two steps have gained under 0.03 eV.", "check_against_measurements": {"summary": "The calculated electron barriers were compared with 84 published values, for cleanly laid metals and a few silicides on 16 semiconductors, and their difference between two semiconductors under one contact was 0.42 eV off (root mean square), or 0.38 eV without two partly finished cases. Diamond, SiC, GaN and ZnO were then set aside, as their barriers had been 0.6 to 1.2 eV off in separate checks of changing the contact, and on the other eleven it was 0.30 eV off, against 0.58 eV for predicting none, with barriers that were 0.16 eV too low on average, and nearly 0.4 eV on ZnS, ZnTe and CdTe. The difference between two contacts on one III–V crystal was worse than predicting none, and so was that between two nitrides or other such compounds on Si or Ge. On Ge, counting a later comparison, six of the seven contacts that were calculated under 0.35 eV measure 0.49 to 0.60. The ordered alloys, InAs, GaSb, AlSb, AlP, BP, BAs, BeTe, CdSe, the polar faces of CdS, compound contacts on any of these but Si and Ge, hole barriers, interface energies and the effect of changing the face are unchecked.", "properties": {"electron barrier": {"bar": "missed, with an error in a change of 0.42 eV, against a bar of 0.40 and 1.50 for predicting no change, once two partly finished cases are counted", "least_change_taken_as_resolved": "0.45 eV"}}, "failed": {"a barrier's change between two contacts on one III–V crystal": "an error in a change of 0.22 eV, against a bar of 0.40 and 0.17 for predicting no change", "a barrier's change between two nitrides or other such compounds on Si or Ge": "an error in a change of 0.36 eV, against a bar of 0.40 and 0.26 for predicting no change"}}, "notes": ["arsenic's chemical potential is against its layers as r²SCAN relaxed them, which lie much further apart than in grey arsenic", "every interface is clean and at 0 K; the search lets the outer 3 to 4 Å of each crystal mix, which for a reactive metal can take up most or all of the contact, as that may be only 11 Å thick", "the search is short and can miss the lowest arrangement, and the barriers have no image lowering or band bending", "the k-mesh is shifted to leave out the zone's centre, so states at a band's very edge aren't sampled; a negative barrier means that the Fermi level lies in the band, and its size is rough", "VASP supplied the band edges' small steps from the k-mesh to the true extrema, and the spin–orbit shift", "the two mixed elements' chemical potentials differ as the energies of formation of InAs and GaAs do, or as nearly as the contact allows", "InGaAs₂ is an ordered crystal, which stands for the alloy with equal parts"], "caution": "Some of these results are doubtful; see the notes after them.", "electron_barrier_eV": -0.07, "hole_barrier_eV": 0.59, "hse06_band_gap_eV": 0.52, "interface_energy_J_per_m2": 1.28, "interface_energy_with_no_reservoir_J_per_m2": 2.07, "values_are": "means over the cells", "cells_without_a_result": 0, "barrier_standard_error_eV": 0.08, "barrier_standard_error_is": "from these cells' scatter", "chemical_potentials_against_the_elements_eV": {"In": -0.36, "Ga": -0.49, "As": -0.36, "Ta": -1.02, "B": -0.51}, "cells": [{"contact_face": "(10-10)", "contact_strains_percent": [4.0, -2.6], "area_angstrom2": 103.5, "formula": "As56B100Ga24In24Ta60", "electron_barrier_eV": 0.06, "hole_barrier_eV": 0.46, "interface_energy_J_per_m2": 1.31, "k_mesh": [4, 2, 1], "largest_force_eV_per_angstrom": 0.088, "relaxation_settled": true, "thickest_mixed_layer_angstrom": 0.0, "contact_atoms": 160, "contact_atoms_over_3.6_angstrom_from_the_semiconductors": 110, "structure_from_the_learned_potential": {"lattice_angstrom": [[4.154, 8.308, 0.0], [-8.308, 8.308, 0.0], [-5.548, -0.009, 40.406]], "species": ["Ta", "Ta", "Ta", "Ta", "Ta", "Ta", "Ta", "Ta", "Ta", "Ta", "B", "B", "B", "B", "B", "B", "B", "B", "B", "B", "B", "B", "B", "B", "B", "B", "B", "B", "B", "B", "Ta", "Ta", "Ta", "Ta", "Ta", "Ta", "Ta", "Ta", "Ta", "Ta", "As", "As", "As", "As", "As", "As", "As", "In", "In", "In", "In", "In", "In", "As", "As", "As", "As", "As", "As", "Ga", "Ga", "Ga", "Ga", "Ga", "Ga", "As", "As", "As", "As", "As", "As", "In", "In", "In", "In", "In", "In", "As", "As", "As", "As", "As", "As", "Ga", "Ga", "Ga", "Ga", "Ga", "Ga", "As", "As", "As", "As", "As", "As", "In", "In", "In", "In", "In", "In", "As", "As", "As", "As", "As", "As", "Ga", "Ga", "Ga", "Ga", "Ga", "Ga", "As", "As", "As", "As", "As", "As", "In", "In", "In", "In", "In", "In", "As", "As", "As", "As", "As", "As", "Ga", "Ga", "Ga", "Ga", "Ga", "Ga", "As", "As", "As", "As", "As", "As", "As", "Ta", "Ta", "Ta", "Ta", "Ta", "Ta", "Ta", "Ta", "Ta", "Ta", "B", "B", "B", "B", "B", "B", "B", "B", "B", "B", "B", "B", "B", "B", "B", "B", "B", "B", "B", "B", "Ta", "Ta", "Ta", "Ta", "Ta", "Ta", "Ta", "Ta", "Ta", "Ta", "B", "B", "B", "B", "B", "B", "B", "B", "B", "B", "B", "B", "B", "B", "B", "B", "B", "B", "B", "B", "Ta", "Ta", "Ta", "Ta", "Ta", "Ta", "Ta", "Ta", "Ta", "Ta", "B", "B", "B", "B", "B", "B", "B", "B", "B", "B", "B", "B", "B", "B", "B", "B", "B", "B", "B", "B", "Ta", "Ta", "Ta", "Ta", "Ta", "Ta", "Ta", "Ta", "Ta", "Ta", "B", "B", "B", "B", "B", "B", "B", "B", "B", "B", "B", "B", "B", "B", "B", "B", "B", "B", "B", "B"], "cartesian_positions_angstrom": [[-2.162, 7.902, -16.228], [-2.987, 11.224, -16.228], [0.743, 8.724, -16.225], [-1.317, 4.548, -16.219], [-0.077, 12.05, -16.217], [-5.893, 10.394, -16.221], [-0.495, 1.238, -16.21], [-5.06, 7.071, -16.211], [1.587, 5.39, -16.212], [-3.818, 14.561, -16.199], [-0.294, 6.627, -15.309], [-1.115, 9.985, -15.302], [-3.186, 5.818, -15.304], [-4.022, 9.156, -15.31], [2.613, 7.481, -15.303], [-2.369, 2.474, -15.292], [0.547, 3.311, -15.302], [-6.93, 8.318, -15.3], [-4.838, 12.478, -15.296], [-1.954, 13.312, -15.284], [-6.298, 12.038, -14.47], [1.153, 7.051, -14.456], [-5.466, 8.751, -14.459], [-4.635, 5.408, -14.428], [-4.24, 16.218, -14.419], [-2.581, 9.587, -14.404], [-1.739, 6.219, -14.401], [-0.894, 2.86, -14.373], [0.318, 10.394, -14.319], [-3.398, 12.918, -14.325], [-0.745, 8.297, -13.659], [-2.73, 4.141, -13.65], [-1.57, 11.646, -13.644], [-7.31, 9.955, -13.634], [-5.29, 14.156, -13.631], [2.169, 9.109, -13.618], [-4.416, 10.848, -13.623], [-3.592, 7.506, -13.606], [0.132, 4.94, -13.585], [-6.487, 6.712, -13.585], [-4.604, 5.271, -12.208], [1.023, 7.114, -12.162], [-4.259, 16.251, -12.132], [-5.382, 8.808, -12.086], [-6.223, 12.135, -12.014], [-2.13, 8.155, -11.52], [-1.322, 4.36, -11.502], [-2.171, 10.712, -10.826], [1.962, 10.214, -10.804], [-6.267, 6.536, -10.358], [2.035, 5.849, -9.997], [-2.043, 6.206, -9.857], [-6.253, 10.374, -9.874], [-0.062, 10.445, -8.972], [-0.257, 2.005, -8.743], [-3.944, 10.452, -8.725], [-4.095, 14.524, -8.622], [-4.272, 6.263, -8.59], [0.045, 6.21, -8.368], [-0.034, 12.386, -7.384], [-4.105, 8.372, -7.284], [-4.109, 12.432, -7.258], [-0.016, 0.03, -7.275], [-0.051, 4.037, -7.212], [0.02, 8.473, -7.347], [-2.048, 12.446, -5.918], [-6.217, 8.329, -5.943], [2.088, 4.125, -5.927], [2.069, 8.334, -5.925], [-2.148, 4.133, -5.926], [-2.037, 8.33, -5.936], [-2.077, 10.385, -4.323], [-2.077, 14.54, -4.323], [-6.231, 10.385, -4.323], [2.077, 6.231, -4.323], [2.077, 10.385, -4.323], [-2.077, 6.231, -4.323], [0.0, 10.385, -2.726], [-4.154, 6.231, -2.726], [-4.154, 10.385, -2.726], [-4.154, 14.54, -2.726], [0.0, 2.077, -2.726], [0.0, 6.231, -2.726], [0.0, 12.462, -1.363], [-4.154, 8.308, -1.363], [-4.154, 12.462, -1.363], [0.0, 0.0, -1.363], [0.0, 4.154, -1.363], [0.0, 8.308, -1.363], [-2.077, 12.462, 0.0], [-6.231, 8.308, 0.0], [2.077, 4.154, 0.0], [2.077, 8.308, 0.0], [-2.077, 4.154, 0.0], [-2.077, 8.308, 0.0], [-2.077, 10.385, 1.597], [-2.077, 14.54, 1.597], [-6.231, 10.385, 1.597], [2.077, 6.231, 1.597], [2.077, 10.385, 1.597], [-2.077, 6.231, 1.597], [0.0, 10.385, 3.195], [-4.154, 6.231, 3.195], [-4.154, 10.385, 3.195], [-4.154, 14.54, 3.195], [0.0, 2.077, 3.195], [0.0, 6.231, 3.195], [0.0, 12.462, 4.557], [-4.154, 8.308, 4.557], [-4.154, 12.462, 4.557], [0.0, 0.0, 4.557], [0.0, 4.154, 4.557], [0.0, 8.308, 4.557], [-2.113, 12.543, 5.941], [-6.23, 8.301, 6.006], [2.114, 4.064, 5.939], [2.115, 8.236, 5.911], [-2.077, 4.154, 5.891], [-2.116, 8.366, 5.913], [-1.893, 2.041, 7.411], [-2.276, 6.259, 7.426], [2.24, 6.138, 7.499], [-2.241, 10.466, 7.499], [-6.134, 10.366, 7.664], [-2.166, 14.547, 7.669], [-0.039, 6.21, 8.759], [0.036, 10.392, 8.762], [0.044, 1.963, 9.21], [-4.204, 6.349, 9.233], [-4.213, 14.463, 9.406], [-4.095, 10.468, 9.409], [0.012, 8.298, 9.992], [-3.95, 4.082, 10.135], [-0.227, 4.217, 10.142], [3.992, 8.194, 10.881], [-3.976, 8.474, 10.935], [-4.15, 12.465, 11.024], [-1.696, 7.857, 11.587], [1.712, 8.738, 11.601], [-2.091, 4.152, 11.93], [-1.07, 11.493, 12.116], [1.049, 5.116, 12.117], [-5.836, 6.596, 12.192], [-6.652, 10.01, 12.193], [-1.103, 6.206, 13.574], [1.074, 10.403, 13.576], [-2.777, 12.837, 13.614], [-5.563, 12.077, 13.616], [-1.898, 9.481, 13.622], [-7.701, 7.923, 13.618], [-4.798, 8.686, 13.623], [1.863, 7.123, 13.631], [-0.218, 2.98, 13.646], [-3.968, 5.316, 13.647], [-4.593, 14.157, 14.362], [-3.749, 10.756, 14.362], [-0.016, 8.302, 14.395], [-2.943, 7.429, 14.395], [2.909, 9.172, 14.401], [-5.841, 6.614, 14.419], [-6.656, 9.988, 14.421], [-0.849, 11.591, 14.444], [0.816, 5.009, 14.444], [-2.094, 4.146, 14.492], [-1.474, 7.858, 15.297], [-2.31, 11.195, 15.3], [-3.145, 14.532, 15.296], [1.439, 8.742, 15.3], [2.275, 5.403, 15.302], [-5.199, 10.377, 15.298], [-4.385, 7.026, 15.305], [0.196, 1.265, 15.306], [-0.633, 4.576, 15.32], [-3.556, 3.715, 15.322], [-0.434, 9.961, 16.208], [0.396, 6.638, 16.21], [-6.25, 8.3, 16.206], [1.234, 3.33, 16.216], [-1.27, 13.271, 16.216], [-2.513, 5.792, 16.222], [-1.677, 2.5, 16.222], [-3.337, 9.112, 16.221], [3.301, 7.487, 16.223], [-4.172, 12.454, 16.228], [1.437, 8.725, 17.1], [2.272, 5.4, 17.102], [-5.208, 10.375, 17.095], [-2.307, 11.199, 17.101], [-1.473, 7.875, 17.098], [-0.634, 4.566, 17.118], [0.195, 1.249, 17.1], [-3.136, 14.534, 17.095], [-4.385, 7.044, 17.099], [-3.556, 3.726, 17.118], [-0.018, 8.3, 17.988], [0.819, 4.984, 17.997], [-6.661, 9.965, 17.988], [-3.758, 10.788, 17.989], [-2.928, 7.464, 17.991], [-2.095, 4.147, 17.999], [2.892, 9.138, 17.991], [-4.586, 14.12, 17.99], [-5.838, 6.636, 17.988], [-0.855, 11.617, 17.996], [-1.056, 6.227, 18.879], [-0.222, 2.904, 18.88], [-7.703, 7.888, 18.874], [-4.797, 8.713, 18.874], [-3.969, 5.392, 18.881], [1.02, 10.376, 18.878], [1.853, 7.061, 18.876], [-5.624, 12.041, 18.878], [-2.721, 12.869, 18.877], [-1.889, 9.54, 18.874], [-0.018, 8.3, 19.762], [0.816, 4.982, 19.767], [-6.663, 9.965, 19.761], [-3.758, 10.79, 19.76], [-2.929, 7.468, 19.763], [-2.094, 4.148, 19.767], [2.892, 9.135, 19.763], [-4.587, 14.118, 19.763], [-5.837, 6.638, 19.762], [-0.852, 11.62, 19.765], [-1.473, 7.885, 20.646], [-0.639, 4.567, 20.649], [0.192, 1.242, 20.645], [-5.211, 10.377, 20.645], [-4.383, 7.053, 20.647], [-3.55, 3.73, 20.647], [1.437, 8.718, 20.646], [2.268, 5.396, 20.649], [-3.134, 14.531, 20.646], [-2.306, 11.204, 20.644], [-2.511, 5.81, 21.532], [-1.678, 2.49, 21.527], [3.306, 7.472, 21.529], [-6.251, 8.303, 21.527], [-1.266, 13.281, 21.529], [-0.435, 9.96, 21.527], [0.398, 6.643, 21.534], [1.23, 3.322, 21.533], [-4.172, 12.451, 21.53], [-3.345, 9.129, 21.529], [-1.473, 7.885, 22.417], [-0.638, 4.572, 22.421], [0.191, 1.247, 22.415], [-5.212, 10.379, 22.417], [-4.385, 7.052, 22.42], [-3.548, 3.732, 22.418], [1.438, 8.718, 22.417], [2.268, 5.394, 22.424], [-3.134, 14.527, 22.418], [-2.305, 11.198, 22.416], [-2.93, 7.467, 23.304], [-2.089, 4.154, 23.307], [2.893, 9.14, 23.298], [-6.665, 9.97, 23.308], [-5.838, 6.631, 23.302], [-0.85, 11.614, 23.301], [-0.018, 8.304, 23.304], [0.813, 4.986, 23.32], [-4.586, 14.114, 23.307], [-3.761, 10.784, 23.313]]}, "structure_relaxed_in_r2scan": {"lattice_angstrom": [[4.154, 8.308, 0.0], [-8.308, 8.308, 0.0], [-5.55, -0.014, 40.448]], "species": ["Ta", "Ta", "Ta", "Ta", "Ta", "Ta", "Ta", "Ta", "Ta", "Ta", "B", "B", "B", "B", "B", "B", "B", "B", "B", "B", "B", "B", "B", "B", "B", "B", "B", "B", "B", "B", "Ta", "Ta", "Ta", "Ta", "Ta", "Ta", "Ta", "Ta", "Ta", "Ta", "As", "As", "As", "As", "As", "As", "As", "In", "In", "In", "In", "In", "In", "As", "As", "As", "As", "As", "As", "Ga", "Ga", "Ga", "Ga", "Ga", "Ga", "As", "As", "As", "As", "As", "As", "In", "In", "In", "In", "In", "In", "As", "As", "As", "As", "As", "As", "Ga", "Ga", "Ga", "Ga", "Ga", "Ga", "As", "As", "As", "As", "As", "As", "In", "In", "In", "In", "In", "In", "As", "As", "As", "As", "As", "As", "Ga", "Ga", "Ga", "Ga", "Ga", "Ga", "As", "As", "As", "As", "As", "As", "In", "In", "In", "In", "In", "In", "As", "As", "As", "As", "As", "As", "Ga", "Ga", "Ga", "Ga", "Ga", "Ga", "As", "As", "As", "As", "As", "As", "As", "Ta", "Ta", "Ta", "Ta", "Ta", "Ta", "Ta", "Ta", "Ta", "Ta", "B", "B", "B", "B", "B", "B", "B", "B", "B", "B", "B", "B", "B", "B", "B", "B", "B", "B", "B", "B", "Ta", "Ta", "Ta", "Ta", "Ta", "Ta", "Ta", "Ta", "Ta", "Ta", "B", "B", "B", "B", "B", "B", "B", "B", "B", "B", "B", "B", "B", "B", "B", "B", "B", "B", "B", "B", "Ta", "Ta", "Ta", "Ta", "Ta", "Ta", "Ta", "Ta", "Ta", "Ta", "B", "B", "B", "B", "B", "B", "B", "B", "B", "B", "B", "B", "B", "B", "B", "B", "B", "B", "B", "B", "Ta", "Ta", "Ta", "Ta", "Ta", "Ta", "Ta", "Ta", "Ta", "Ta", "B", "B", "B", "B", "B", "B", "B", "B", "B", "B", "B", "B", "B", "B", "B", "B", "B", "B", "B", "B"], "cartesian_positions_angstrom": [[-2.162, 7.888, -16.255], [-2.997, 11.232, -16.242], [0.754, 8.751, -16.261], [-1.311, 4.566, -16.244], [-0.072, 12.034, -16.266], [-5.896, 10.379, -16.255], [-0.488, 1.236, -16.242], [-5.068, 7.087, -16.261], [1.588, 5.41, -16.268], [-3.814, 14.577, -16.225], [-0.289, 6.641, -15.323], [-1.131, 9.994, -15.31], [-3.19, 5.806, -15.32], [-4.009, 9.153, -15.327], [2.619, 7.492, -15.323], [-2.361, 2.485, -15.301], [0.54, 3.311, -15.324], [-6.936, 8.319, -15.327], [-4.846, 12.496, -15.326], [-1.949, 13.31, -15.293], [-6.304, 12.049, -14.518], [1.158, 7.053, -14.486], [-5.468, 8.746, -14.506], [-4.639, 5.412, -14.446], [-4.242, 16.221, -14.448], [-2.587, 9.601, -14.402], [-1.736, 6.22, -14.433], [-0.896, 2.857, -14.388], [0.317, 10.396, -14.381], [-3.399, 12.914, -14.374], [-0.743, 8.307, -13.682], [-2.741, 4.146, -13.67], [-1.548, 11.658, -13.646], [-7.311, 9.935, -13.634], [-5.311, 14.156, -13.646], [2.173, 9.106, -13.628], [-4.448, 10.861, -13.646], [-3.596, 7.504, -13.624], [0.146, 4.937, -13.6], [-6.466, 6.731, -13.592], [-4.611, 5.28, -12.178], [0.938, 7.127, -12.125], [-4.256, 16.212, -12.079], [-5.36, 8.825, -12.059], [-6.189, 12.158, -11.937], [-2.142, 8.162, -11.506], [-1.316, 4.329, -11.491], [-2.214, 10.712, -10.805], [1.972, 10.214, -10.779], [-6.264, 6.63, -10.307], [2.037, 5.846, -9.976], [-2.022, 6.197, -9.876], [-6.272, 10.372, -9.859], [-0.076, 10.434, -8.958], [-0.264, 2.003, -8.694], [-3.968, 10.437, -8.684], [-4.095, 14.51, -8.594], [-4.246, 6.26, -8.575], [0.042, 6.21, -8.346], [-0.033, 12.38, -7.385], [-4.104, 8.361, -7.269], [-4.104, 12.422, -7.238], [-0.011, 0.021, -7.259], [-0.048, 4.041, -7.196], [0.026, 8.472, -7.343], [-2.039, 12.449, -5.905], [-6.213, 8.324, -5.93], [2.09, 4.128, -5.916], [2.07, 8.327, -5.913], [-2.153, 4.137, -5.918], [-2.031, 8.326, -5.925], [-2.077, 10.385, -4.323], [-2.077, 14.54, -4.323], [-6.231, 10.385, -4.323], [2.077, 6.231, -4.323], [2.077, 10.385, -4.323], [-2.077, 6.231, -4.323], [0.0, 10.385, -2.726], [-4.154, 6.231, -2.726], [-4.154, 10.385, -2.726], [-4.154, 14.54, -2.726], [0.0, 2.077, -2.726], [0.0, 6.231, -2.726], [0.0, 12.462, -1.363], [-4.154, 8.308, -1.363], [-4.154, 12.462, -1.363], [0.0, 0.0, -1.363], [0.0, 4.154, -1.363], [0.0, 8.308, -1.363], [-2.077, 12.462, 0.0], [-6.231, 8.308, 0.0], [2.077, 4.154, 0.0], [2.077, 8.308, 0.0], [-2.077, 4.154, 0.0], [-2.077, 8.308, 0.0], [-2.077, 10.385, 1.597], [-2.077, 14.54, 1.597], [-6.231, 10.385, 1.597], [2.077, 6.231, 1.597], [2.077, 10.385, 1.597], [-2.077, 6.231, 1.597], [0.0, 10.385, 3.195], [-4.154, 6.231, 3.195], [-4.154, 10.385, 3.195], [-4.154, 14.54, 3.195], [0.0, 2.077, 3.195], [0.0, 6.231, 3.195], [0.0, 12.462, 4.557], [-4.154, 8.308, 4.557], [-4.154, 12.462, 4.557], [0.0, 0.0, 4.557], [0.0, 4.154, 4.557], [0.0, 8.308, 4.557], [-2.108, 12.541, 5.925], [-6.231, 8.306, 5.981], [2.109, 4.069, 5.924], [2.11, 8.236, 5.899], [-2.078, 4.155, 5.888], [-2.111, 8.376, 5.901], [-1.891, 2.036, 7.407], [-2.272, 6.271, 7.415], [2.217, 6.14, 7.492], [-2.219, 10.471, 7.496], [-6.113, 10.368, 7.646], [-2.191, 14.551, 7.645], [-0.052, 6.213, 8.758], [0.051, 10.395, 8.762], [0.065, 1.953, 9.186], [-4.226, 6.36, 9.198], [-4.233, 14.452, 9.383], [-4.078, 10.475, 9.388], [0.003, 8.302, 10.017], [-3.976, 4.107, 10.143], [-0.201, 4.198, 10.144], [3.995, 8.192, 10.835], [-3.992, 8.438, 10.864], [-4.16, 12.465, 11.05], [-1.737, 7.851, 11.577], [1.742, 8.752, 11.583], [-2.088, 4.149, 11.912], [-1.09, 11.479, 12.076], [1.07, 5.131, 12.076], [-5.871, 6.591, 12.166], [-6.623, 10.015, 12.168], [-1.113, 6.174, 13.556], [1.083, 10.435, 13.554], [-2.761, 12.821, 13.628], [-5.582, 12.089, 13.628], [-1.907, 9.493, 13.62], [-7.691, 7.921, 13.62], [-4.806, 8.683, 13.621], [1.874, 7.11, 13.624], [-0.232, 2.986, 13.634], [-3.956, 5.304, 13.633], [-4.602, 14.171, 14.373], [-3.741, 10.743, 14.368], [-0.017, 8.303, 14.402], [-2.937, 7.427, 14.377], [2.903, 9.175, 14.382], [-5.841, 6.611, 14.422], [-6.655, 9.99, 14.426], [-0.847, 11.595, 14.472], [0.813, 5.01, 14.468], [-2.094, 4.146, 14.516], [-1.471, 7.851, 15.273], [-2.314, 11.203, 15.307], [-3.148, 14.544, 15.29], [1.437, 8.751, 15.274], [2.279, 5.396, 15.307], [-5.194, 10.366, 15.29], [-4.383, 7.024, 15.289], [0.195, 1.267, 15.292], [-0.63, 4.559, 15.337], [-3.557, 3.733, 15.339], [-0.429, 9.974, 16.217], [0.391, 6.625, 16.218], [-6.247, 8.301, 16.226], [1.235, 3.309, 16.239], [-1.27, 13.292, 16.242], [-2.517, 5.798, 16.244], [-1.672, 2.492, 16.246], [-3.336, 9.098, 16.227], [3.3, 7.505, 16.229], [-4.172, 12.456, 16.222], [1.438, 8.727, 17.095], [2.272, 5.399, 17.108], [-5.204, 10.372, 17.1], [-2.309, 11.204, 17.109], [-1.472, 7.874, 17.093], [-0.634, 4.556, 17.128], [0.197, 1.246, 17.106], [-3.139, 14.539, 17.1], [-4.384, 7.048, 17.102], [-3.554, 3.734, 17.128], [-0.017, 8.301, 17.98], [0.818, 4.98, 17.995], [-6.659, 9.965, 17.983], [-3.758, 10.79, 17.984], [-2.929, 7.465, 17.986], [-2.095, 4.148, 18.004], [2.892, 9.137, 17.989], [-4.588, 14.12, 17.985], [-5.838, 6.639, 17.983], [-0.853, 11.621, 17.994], [-1.055, 6.237, 18.896], [-0.226, 2.892, 18.902], [-7.71, 7.89, 18.889], [-4.789, 8.711, 18.892], [-3.964, 5.402, 18.899], [1.021, 10.364, 18.897], [1.852, 7.063, 18.894], [-5.621, 12.041, 18.898], [-2.723, 12.871, 18.897], [-1.891, 9.537, 18.89], [-0.017, 8.3, 19.763], [0.815, 4.98, 19.769], [-6.66, 9.962, 19.767], [-3.758, 10.793, 19.765], [-2.93, 7.471, 19.767], [-2.094, 4.149, 19.772], [2.893, 9.13, 19.77], [-4.589, 14.117, 19.767], [-5.839, 6.641, 19.765], [-0.85, 11.624, 19.767], [-1.472, 7.887, 20.653], [-0.638, 4.563, 20.66], [0.192, 1.239, 20.656], [-5.212, 10.377, 20.657], [-4.384, 7.058, 20.656], [-3.549, 3.732, 20.656], [1.437, 8.715, 20.656], [2.268, 5.393, 20.66], [-3.138, 14.531, 20.653], [-2.306, 11.208, 20.654], [-2.517, 5.809, 21.534], [-1.675, 2.486, 21.522], [3.309, 7.47, 21.525], [-6.255, 8.295, 21.52], [-1.267, 13.288, 21.524], [-0.431, 9.971, 21.525], [0.396, 6.634, 21.53], [1.228, 3.325, 21.536], [-4.168, 12.453, 21.53], [-3.342, 9.133, 21.526], [-1.472, 7.885, 22.429], [-0.641, 4.577, 22.442], [0.188, 1.245, 22.434], [-5.211, 10.377, 22.435], [-4.382, 7.059, 22.436], [-3.549, 3.733, 22.436], [1.437, 8.714, 22.432], [2.263, 5.39, 22.442], [-3.136, 14.525, 22.435], [-2.302, 11.199, 22.435], [-2.93, 7.475, 23.312], [-2.089, 4.155, 23.317], [2.896, 9.132, 23.314], [-6.672, 9.967, 23.32], [-5.839, 6.639, 23.312], [-0.854, 11.62, 23.318], [-0.024, 8.3, 23.304], [0.812, 4.985, 23.335], [-4.592, 14.111, 23.322], [-3.752, 10.785, 23.321]]}}, {"contact_face": "(10-11)", "contact_strains_percent": [0.8, -2.3], "area_angstrom2": 103.5, "formula": "As52B96Ga25In24Ta48", "electron_barrier_eV": -0.29, "hole_barrier_eV": 0.81, "interface_energy_J_per_m2": 1.38, "rough_electron_barriers_at_the_semiconductors_upper_and_lower_faces_from_the_field_in_its_middle_eV": [-0.19, -0.4], "k_mesh": [4, 2, 1], "largest_force_eV_per_angstrom": 0.068, "relaxation_settled": true, "thickest_mixed_layer_angstrom": 0.0, "contact_atoms": 144, "contact_atoms_over_3.6_angstrom_from_the_semiconductors": 96, "structure_from_the_learned_potential": {"lattice_angstrom": [[8.308, 0.0, 0.0], [0.0, 12.462, 0.0], [-3.096, -2.635, 37.78]], "species": ["B", "B", "B", "B", "B", "B", "B", "B", "Ta", "Ta", "Ta", "Ta", "Ta", "Ta", "Ta", "Ta", "B", "B", "B", "B", "B", "B", "B", "B", "B", "B", "B", "B", "B", "B", "B", "B", "Ta", "Ta", "Ta", "Ta", "Ta", "Ta", "Ta", "Ta", "B", "B", "B", "B", "B", "B", "B", "B", "As", "As", "As", "As", "Ga", "In", "In", "In", "In", "In", "As", "As", "As", "As", "As", "As", "In", "Ga", "Ga", "Ga", "Ga", "Ga", "Ga", "As", "As", "As", "As", "As", "As", "In", "In", "In", "In", "In", "In", "As", "As", "As", "As", "As", "As", "Ga", "Ga", "Ga", "Ga", "Ga", "Ga", "As", "As", "As", "As", "As", "As", "In", "In", "In", "In", "In", "In", "As", "As", "As", "As", "As", "As", "Ga", "Ga", "Ga", "Ga", "Ga", "Ga", "As", "As", "As", "As", "As", "As", "In", "In", "In", "In", "In", "In", "As", "As", "As", "As", "As", "As", "Ga", "Ga", "Ga", "Ga", "Ga", "Ga", "As", "As", "As", "As", "As", "As", "B", "B", "B", "B", "B", "B", "B", "B", "Ta", "Ta", "Ta", "Ta", "Ta", "Ta", "Ta", "Ta", "B", "B", "B", "B", "B", "B", "B", "B", "B", "B", "B", "B", "B", "B", "B", "B", "Ta", "Ta", "Ta", "Ta", "Ta", "Ta", "Ta", "Ta", "B", "B", "B", "B", "B", "B", "B", "B", "B", "B", "B", "B", "B", "B", "B", "B", "Ta", "Ta", "Ta", "Ta", "Ta", "Ta", "Ta", "Ta", "B", "B", "B", "B", "B", "B", "B", "B", "B", "B", "B", "B", "B", "B", "B", "B", "Ta", "Ta", "Ta", "Ta", "Ta", "Ta", "Ta", "Ta", "B", "B", "B", "B", "B", "B", "B", "B"], "cartesian_positions_angstrom": [[5.549, 0.817, -15.822], [1.388, 11.704, -15.823], [1.395, 5.482, -15.808], [5.548, 7.032, -15.8], [5.548, 10.15, -15.785], [1.389, 8.59, -15.803], [5.551, 3.926, -15.791], [1.395, 2.366, -15.8], [7.354, 2.368, -15.474], [7.352, 5.483, -15.468], [3.199, 7.031, -15.471], [3.197, 10.145, -15.468], [7.348, 11.704, -15.448], [3.193, 0.816, -15.46], [7.336, 8.591, -15.437], [3.186, 3.923, -15.441], [4.988, 11.719, -15.129], [0.819, 7.046, -15.116], [4.982, 8.59, -15.101], [4.979, 5.47, -15.106], [0.813, 10.134, -15.108], [4.974, 2.381, -15.105], [0.824, 0.798, -15.12], [0.826, 3.925, -15.109], [3.901, 11.723, -13.73], [-0.225, 0.814, -13.603], [3.902, 8.579, -13.613], [-0.244, 10.151, -13.608], [3.94, 2.364, -13.579], [3.937, 5.484, -13.576], [-0.228, 7.032, -13.581], [-0.236, 3.929, -13.578], [5.714, 0.835, -13.499], [1.528, 11.684, -13.501], [1.541, 5.494, -13.474], [5.698, 7.027, -13.452], [5.743, 3.932, -13.416], [5.676, 10.166, -13.38], [1.565, 8.576, -13.437], [1.544, 2.374, -13.449], [7.521, 2.364, -13.085], [7.514, 5.487, -13.067], [3.355, 7.029, -13.06], [3.346, 10.15, -13.049], [7.55, 11.714, -12.968], [3.413, 0.793, -12.993], [7.565, 8.594, -12.95], [3.451, 3.918, -12.947], [2.333, 0.31, -11.3], [2.191, 4.014, -11.395], [6.378, 12.022, -11.278], [6.324, 8.517, -11.32], [4.028, 10.926, -11.123], [1.064, 9.626, -10.89], [6.092, 2.535, -10.756], [6.207, 5.728, -10.634], [2.092, 6.682, -10.62], [2.017, 2.187, -9.504], [3.863, 10.339, -8.636], [-0.021, 6.209, -8.911], [4.139, 6.207, -8.907], [0.496, 10.376, -8.421], [7.943, 2.156, -8.675], [4.396, 2.115, -8.604], [6.37, 10.238, -9.111], [-0.013, 0.143, -7.241], [8.263, 4.246, -7.331], [8.352, 8.132, -7.289], [4.152, 12.484, -7.291], [4.136, 4.232, -7.313], [4.153, 8.143, -7.347], [6.216, -0.032, -5.921], [6.209, 4.207, -5.933], [6.241, 8.298, -5.97], [2.083, 12.501, -5.924], [2.046, 4.161, -5.964], [2.11, 8.251, -5.927], [6.231, 10.385, -4.323], [6.231, 2.077, -4.323], [6.231, 6.231, -4.323], [2.077, 10.385, -4.323], [2.077, 2.077, -4.323], [2.077, 6.231, -4.323], [0.0, 10.385, -2.726], [8.308, 2.077, -2.726], [8.308, 6.231, -2.726], [4.154, 10.385, -2.726], [4.154, 2.077, -2.726], [4.154, 6.231, -2.726], [0.0, 0.0, -1.363], [8.308, 4.154, -1.363], [8.308, 8.308, -1.363], [4.154, 12.462, -1.363], [4.154, 4.154, -1.363], [4.154, 8.308, -1.363], [6.231, 0.0, 0.0], [6.231, 4.154, 0.0], [6.231, 8.308, 0.0], [2.077, 12.462, 0.0], [2.077, 4.154, 0.0], [2.077, 8.308, 0.0], [6.231, 10.385, 1.597], [6.231, 2.077, 1.597], [6.231, 6.231, 1.597], [2.077, 10.385, 1.597], [2.077, 2.077, 1.597], [2.077, 6.231, 1.597], [0.0, 10.385, 3.195], [8.308, 2.077, 3.195], [8.308, 6.231, 3.195], [4.154, 10.385, 3.195], [4.154, 2.077, 3.195], [4.154, 6.231, 3.195], [0.0, 0.0, 4.557], [8.308, 4.154, 4.557], [8.308, 8.308, 4.557], [4.154, 12.462, 4.557], [4.154, 4.154, 4.557], [4.154, 8.308, 4.557], [6.232, -0.035, 5.945], [6.229, 4.166, 5.902], [6.232, 8.353, 5.962], [2.075, 12.44, 5.902], [2.078, 4.179, 5.945], [2.078, 8.254, 5.961], [2.047, 2.06, 7.453], [6.204, 2.084, 7.452], [2.075, 10.368, 7.476], [6.228, 6.238, 7.476], [2.074, 6.205, 7.628], [6.229, 10.403, 7.629], [4.122, 2.025, 9.038], [8.276, 2.106, 9.043], [4.238, 6.175, 9.183], [0.086, 10.421, 9.185], [4.064, 10.376, 9.191], [8.217, 6.217, 9.19], [4.247, 4.026, 10.46], [0.093, 0.104, 10.465], [0.073, 8.319, 10.504], [4.227, 8.273, 10.508], [4.182, 0.033, 10.495], [0.025, 4.099, 10.502], [6.201, 3.238, 11.846], [2.053, 0.885, 11.85], [2.107, 7.841, 11.893], [6.262, 8.749, 11.894], [6.274, 12.235, 11.892], [2.119, 4.354, 11.894], [0.746, 1.254, 13.618], [4.901, 2.876, 13.619], [0.749, 4.394, 13.639], [4.902, 12.198, 13.639], [4.907, 9.053, 13.658], [0.752, 7.538, 13.66], [4.947, 5.965, 13.715], [0.793, 10.626, 13.715], [6.724, 10.603, 13.97], [2.57, 5.99, 13.971], [2.566, 2.808, 13.989], [6.721, 1.32, 13.99], [6.722, 4.446, 14.096], [2.568, 12.145, 14.096], [6.723, 7.483, 14.109], [2.568, 9.108, 14.11], [4.35, 10.626, 14.126], [0.196, 5.965, 14.126], [0.205, 2.837, 14.177], [4.359, 1.292, 14.177], [0.203, 9.081, 14.217], [4.358, 7.51, 14.218], [4.35, 4.42, 14.213], [0.196, 12.17, 14.214], [3.283, 4.4, 15.696], [7.438, 12.192, 15.696], [3.299, 1.282, 15.709], [7.453, 2.848, 15.709], [3.289, 7.521, 15.731], [7.444, 9.072, 15.73], [7.464, 5.961, 15.754], [3.31, 10.632, 15.754], [5.084, 12.191, 16.05], [0.93, 4.399, 16.051], [5.082, 2.846, 16.062], [0.928, 1.282, 16.062], [5.08, 9.072, 16.081], [0.925, 7.516, 16.081], [5.08, 5.958, 16.114], [0.926, 10.632, 16.114], [6.87, 10.634, 16.392], [2.716, 5.957, 16.393], [2.723, 2.841, 16.39], [6.877, 1.288, 16.39], [6.885, 4.402, 16.429], [2.731, 12.19, 16.43], [6.881, 7.516, 16.442], [2.727, 9.076, 16.443], [5.763, 10.636, 17.796], [1.609, 9.071, 17.821], [5.764, 1.285, 17.789], [1.61, 12.196, 17.815], [5.764, 4.397, 17.814], [1.609, 2.845, 17.79], [5.763, 7.52, 17.822], [1.61, 5.955, 17.798], [3.411, 1.288, 18.147], [7.567, 12.194, 18.146], [3.412, 4.399, 18.147], [7.565, 2.842, 18.148], [3.412, 7.513, 18.164], [7.563, 5.955, 18.168], [3.41, 10.635, 18.169], [7.566, 9.077, 18.161], [5.213, 12.193, 18.49], [1.06, 10.636, 18.519], [5.211, 2.84, 18.496], [1.058, 1.29, 18.497], [5.212, 5.956, 18.519], [1.06, 4.399, 18.494], [5.212, 9.077, 18.507], [1.058, 7.511, 18.505], [4.119, 12.196, 19.886], [8.27, 10.639, 19.897], [4.115, 2.844, 19.887], [8.271, 1.288, 19.893], [4.115, 5.957, 19.905], [8.272, 4.398, 19.888], [4.118, 9.073, 19.903], [8.271, 7.514, 19.893], [1.766, 2.841, 20.233], [5.92, 1.287, 20.231], [1.766, 5.956, 20.239], [5.919, 4.399, 20.236], [1.765, 9.072, 20.235], [5.92, 7.512, 20.24], [1.767, 12.201, 20.236], [5.919, 10.637, 20.23], [3.567, 1.289, 20.587], [7.721, 12.197, 20.59], [3.565, 4.399, 20.591], [7.722, 2.842, 20.587], [3.566, 7.515, 20.604], [7.72, 5.954, 20.59], [3.57, 10.636, 20.588], [7.721, 9.075, 20.588]]}, "structure_relaxed_in_r2scan": {"lattice_angstrom": [[8.308, 0.0, 0.0], [0.0, 12.462, 0.0], [-3.11, -2.645, 37.822]], "species": ["B", "B", "B", "B", "B", "B", "B", "B", "Ta", "Ta", "Ta", "Ta", "Ta", "Ta", "Ta", "Ta", "B", "B", "B", "B", "B", "B", "B", "B", "B", "B", "B", "B", "B", "B", "B", "B", "Ta", "Ta", "Ta", "Ta", "Ta", "Ta", "Ta", "Ta", "B", "B", "B", "B", "B", "B", "B", "B", "As", "As", "As", "As", "Ga", "In", "In", "In", "In", "In", "As", "As", "As", "As", "As", "As", "In", "Ga", "Ga", "Ga", "Ga", "Ga", "Ga", "As", "As", "As", "As", "As", "As", "In", "In", "In", "In", "In", "In", "As", "As", "As", "As", "As", "As", "Ga", "Ga", "Ga", "Ga", "Ga", "Ga", "As", "As", "As", "As", "As", "As", "In", "In", "In", "In", "In", "In", "As", "As", "As", "As", "As", "As", "Ga", "Ga", "Ga", "Ga", "Ga", "Ga", "As", "As", "As", "As", "As", "As", "In", "In", "In", "In", "In", "In", "As", "As", "As", "As", "As", "As", "Ga", "Ga", "Ga", "Ga", "Ga", "Ga", "As", "As", "As", "As", "As", "As", "B", "B", "B", "B", "B", "B", "B", "B", "Ta", "Ta", "Ta", "Ta", "Ta", "Ta", "Ta", "Ta", "B", "B", "B", "B", "B", "B", "B", "B", "B", "B", "B", "B", "B", "B", "B", "B", "Ta", "Ta", "Ta", "Ta", "Ta", "Ta", "Ta", "Ta", "B", "B", "B", "B", "B", "B", "B", "B", "B", "B", "B", "B", "B", "B", "B", "B", "Ta", "Ta", "Ta", "Ta", "Ta", "Ta", "Ta", "Ta", "B", "B", "B", "B", "B", "B", "B", "B", "B", "B", "B", "B", "B", "B", "B", "B", "Ta", "Ta", "Ta", "Ta", "Ta", "Ta", "Ta", "Ta", "B", "B", "B", "B", "B", "B", "B", "B"], "cartesian_positions_angstrom": [[5.508, 0.824, -15.846], [1.35, 11.719, -15.849], [1.355, 5.493, -15.824], [5.512, 7.039, -15.82], [5.511, 10.157, -15.81], [1.351, 8.602, -15.831], [5.512, 3.933, -15.815], [1.363, 2.371, -15.804], [7.302, 2.371, -15.481], [7.306, 5.497, -15.483], [3.152, 7.042, -15.483], [3.149, 10.16, -15.491], [7.299, 11.711, -15.483], [3.151, 0.821, -15.48], [7.302, 8.606, -15.474], [3.157, 3.931, -15.464], [4.948, 11.731, -15.142], [0.781, 7.058, -15.121], [4.944, 8.6, -15.112], [4.939, 5.477, -15.114], [0.779, 10.143, -15.106], [4.934, 2.392, -15.102], [0.778, 0.804, -15.128], [0.789, 3.933, -15.119], [3.841, 11.719, -13.745], [-0.289, 0.825, -13.59], [3.838, 8.588, -13.625], [-0.312, 10.165, -13.639], [3.874, 2.362, -13.581], [3.881, 5.489, -13.59], [-0.284, 7.047, -13.591], [-0.307, 3.94, -13.586], [5.636, 0.825, -13.516], [1.448, 11.712, -13.518], [1.465, 5.492, -13.485], [5.625, 7.042, -13.468], [5.663, 3.94, -13.442], [5.61, 10.155, -13.413], [1.496, 8.591, -13.468], [1.457, 2.403, -13.467], [7.456, 2.376, -13.078], [7.445, 5.499, -13.086], [3.29, 7.033, -13.079], [3.298, 10.158, -13.042], [7.477, 11.725, -12.981], [3.329, 0.788, -13.011], [7.517, 8.607, -12.952], [3.377, 3.924, -12.959], [2.355, 0.213, -11.256], [2.11, 4.025, -11.377], [6.346, 12.051, -11.243], [6.244, 8.507, -11.329], [4.073, 10.896, -11.067], [1.188, 9.801, -10.933], [6.247, 2.527, -10.762], [6.255, 5.648, -10.665], [2.116, 6.761, -10.649], [2.073, 2.163, -9.547], [3.944, 10.328, -8.574], [0.017, 6.212, -8.92], [4.178, 6.206, -8.928], [0.548, 10.372, -8.411], [8.008, 2.143, -8.635], [4.461, 2.112, -8.638], [6.445, 10.181, -9.191], [0.037, 0.113, -7.233], [8.297, 4.253, -7.334], [8.382, 8.128, -7.3], [4.219, 12.498, -7.291], [4.167, 4.228, -7.349], [4.201, 8.125, -7.343], [6.264, -0.018, -5.899], [6.228, 4.203, -5.93], [6.272, 8.291, -5.951], [2.135, 12.497, -5.911], [2.078, 4.16, -5.961], [2.14, 8.251, -5.921], [6.231, 10.385, -4.323], [6.231, 2.077, -4.323], [6.231, 6.231, -4.323], [2.077, 10.385, -4.323], [2.077, 2.077, -4.323], [2.077, 6.231, -4.323], [0.0, 10.385, -2.726], [8.308, 2.077, -2.726], [8.308, 6.231, -2.726], [4.154, 10.385, -2.726], [4.154, 2.077, -2.726], [4.154, 6.231, -2.726], [0.0, 0.0, -1.363], [8.308, 4.154, -1.363], [8.308, 8.308, -1.363], [4.154, 12.462, -1.363], [4.154, 4.154, -1.363], [4.154, 8.308, -1.363], [6.231, 0.0, 0.0], [6.231, 4.154, 0.0], [6.231, 8.308, 0.0], [2.077, 12.462, 0.0], [2.077, 4.154, 0.0], [2.077, 8.308, 0.0], [6.231, 10.385, 1.597], [6.231, 2.077, 1.597], [6.231, 6.231, 1.597], [2.077, 10.385, 1.597], [2.077, 2.077, 1.597], [2.077, 6.231, 1.597], [0.0, 10.385, 3.195], [8.308, 2.077, 3.195], [8.308, 6.231, 3.195], [4.154, 10.385, 3.195], [4.154, 2.077, 3.195], [4.154, 6.231, 3.195], [0.0, 0.0, 4.557], [8.308, 4.154, 4.557], [8.308, 8.308, 4.557], [4.154, 12.462, 4.557], [4.154, 4.154, 4.557], [4.154, 8.308, 4.557], [6.23, -0.028, 5.933], [6.235, 4.169, 5.882], [6.232, 8.351, 5.941], [2.081, 12.443, 5.883], [2.076, 4.176, 5.932], [2.079, 8.262, 5.94], [2.062, 2.052, 7.46], [6.218, 2.096, 7.458], [2.098, 10.376, 7.476], [6.252, 6.236, 7.477], [2.075, 6.211, 7.621], [6.228, 10.4, 7.624], [4.139, 2.079, 9.032], [8.291, 2.067, 9.035], [4.238, 6.195, 9.144], [0.086, 10.41, 9.144], [4.081, 10.399, 9.192], [8.237, 6.207, 9.189], [4.251, 4.089, 10.492], [0.098, 0.054, 10.491], [0.079, 8.332, 10.504], [4.236, 8.27, 10.506], [4.173, 0.081, 10.496], [0.016, 4.066, 10.502], [6.207, 3.33, 11.792], [2.063, 0.797, 11.793], [2.129, 7.933, 11.844], [6.29, 8.672, 11.84], [6.262, 12.256, 11.864], [2.108, 4.35, 11.862], [0.775, 1.257, 13.645], [4.931, 2.873, 13.648], [0.76, 4.394, 13.65], [4.917, 12.195, 13.653], [4.92, 9.059, 13.696], [0.767, 7.532, 13.694], [4.966, 5.967, 13.719], [0.811, 10.627, 13.723], [6.748, 10.602, 13.981], [2.595, 5.985, 13.981], [2.604, 2.824, 14.016], [6.759, 1.304, 14.02], [6.746, 4.437, 14.113], [2.588, 12.153, 14.111], [6.742, 7.493, 14.112], [2.592, 9.101, 14.115], [4.353, 10.628, 14.097], [0.199, 5.964, 14.098], [0.217, 2.832, 14.181], [4.373, 1.294, 14.184], [0.216, 9.082, 14.227], [4.372, 7.51, 14.228], [4.371, 4.422, 14.218], [0.217, 12.171, 14.218], [3.296, 4.4, 15.714], [7.449, 12.195, 15.717], [3.302, 1.273, 15.724], [7.46, 2.855, 15.726], [3.294, 7.529, 15.744], [7.446, 9.062, 15.74], [7.47, 5.959, 15.762], [3.314, 10.631, 15.767], [5.091, 12.194, 16.062], [0.937, 4.398, 16.058], [5.083, 2.835, 16.092], [0.932, 1.294, 16.093], [5.083, 9.083, 16.113], [0.933, 7.509, 16.108], [5.082, 5.954, 16.131], [0.926, 10.632, 16.13], [6.868, 10.631, 16.399], [2.715, 5.962, 16.399], [2.726, 2.84, 16.404], [6.879, 1.29, 16.403], [6.875, 4.398, 16.436], [2.721, 12.19, 16.438], [6.879, 7.512, 16.447], [2.723, 9.078, 16.45], [5.752, 10.636, 17.804], [1.6, 9.069, 17.827], [5.754, 1.285, 17.793], [1.607, 12.197, 17.827], [5.76, 4.395, 17.823], [1.601, 2.845, 17.796], [5.76, 7.522, 17.829], [1.6, 5.955, 17.807], [3.404, 1.282, 18.181], [7.557, 12.194, 18.182], [3.406, 4.4, 18.183], [7.557, 2.848, 18.188], [3.401, 7.517, 18.2], [7.561, 5.953, 18.216], [3.412, 10.643, 18.22], [7.559, 9.076, 18.187], [5.2, 12.191, 18.505], [1.046, 10.636, 18.529], [5.201, 2.837, 18.508], [1.048, 1.291, 18.512], [5.201, 5.954, 18.531], [1.048, 4.403, 18.504], [5.198, 9.083, 18.52], [1.042, 7.512, 18.52], [4.082, 12.195, 19.906], [8.229, 10.641, 19.913], [4.077, 2.843, 19.902], [8.235, 1.286, 19.917], [4.08, 5.954, 19.925], [8.236, 4.396, 19.903], [4.077, 9.071, 19.917], [8.231, 7.513, 19.906], [1.721, 2.841, 20.241], [5.876, 1.29, 20.249], [1.719, 5.956, 20.255], [5.865, 4.398, 20.242], [1.716, 9.082, 20.259], [5.878, 7.512, 20.243], [1.713, 12.199, 20.248], [5.864, 10.632, 20.235], [3.53, 1.287, 20.618], [7.678, 12.197, 20.628], [3.525, 4.395, 20.623], [7.684, 2.841, 20.62], [3.529, 7.518, 20.633], [7.682, 5.953, 20.618], [3.524, 10.638, 20.621], [7.678, 9.076, 20.621]]}}, {"contact_face": "(0001)", "contact_strains_percent": [5.7, -1.3], "area_angstrom2": 103.5, "formula": "As50B96Ga24In25Ta60", "electron_barrier_eV": -0.05, "hole_barrier_eV": 0.57, "interface_energy_J_per_m2": 1.13, "depth_of_the_deepest_atom_whose_bonding_differs_from_the_bulks_angstrom": 4.5, "k_mesh": [4, 2, 1], "largest_force_eV_per_angstrom": 0.11, "relaxation_settled": true, "thickest_mixed_layer_angstrom": 0.0, "contact_atoms": 156, "contact_atoms_over_3.6_angstrom_from_the_semiconductors": 118, "structure_from_the_learned_potential": {"lattice_angstrom": [[4.154, 8.308, 0.0], [-8.308, 8.308, 0.0], [2.493, -0.311, 39.296]], "species": ["Ta", "Ta", "Ta", "Ta", "Ta", "Ta", "Ta", "Ta", "Ta", "Ta", "Ta", "Ta", "B", "B", "B", "B", "B", "B", "B", "B", "B", "B", "B", "B", "B", "B", "B", "B", "B", "B", "B", "B", "B", "B", "B", "B", "Ta", "Ta", "Ta", "Ta", "Ta", "Ta", "Ta", "Ta", "Ta", "Ta", "Ta", "Ta", "As", "As", "As", "As", "As", "As", "As", "As", "Ga", "Ga", "Ga", "In", "In", "In", "In", "In", "In", "As", "As", "As", "As", "As", "As", "Ga", "Ga", "Ga", "Ga", "Ga", "Ga", "As", "As", "As", "As", "As", "As", "In", "In", "In", "In", "In", "In", "As", "As", "As", "As", "As", "As", "Ga", "Ga", "Ga", "Ga", "Ga", "Ga", "As", "As", "As", "As", "As", "As", "In", "In", "In", "In", "In", "In", "As", "As", "As", "As", "As", "As", "Ga", "Ga", "Ga", "Ga", "Ga", "Ga", "As", "As", "As", "As", "As", "As", "In", "In", "In", "In", "In", "In", "In", "Ga", "Ga", "Ga", "As", "As", "As", "As", "As", "As", "Ta", "Ta", "Ta", "Ta", "Ta", "Ta", "Ta", "Ta", "Ta", "Ta", "Ta", "Ta", "B", "B", "B", "B", "B", "B", "B", "B", "B", "B", "B", "B", "B", "B", "B", "B", "B", "B", "B", "B", "B", "B", "B", "B", "Ta", "Ta", "Ta", "Ta", "Ta", "Ta", "Ta", "Ta", "Ta", "Ta", "Ta", "Ta", "B", "B", "B", "B", "B", "B", "B", "B", "B", "B", "B", "B", "B", "B", "B", "B", "B", "B", "B", "B", "B", "B", "B", "B", "Ta", "Ta", "Ta", "Ta", "Ta", "Ta", "Ta", "Ta", "Ta", "Ta", "Ta", "Ta", "B", "B", "B", "B", "B", "B", "B", "B", "B", "B", "B", "B", "B", "B", "B", "B", "B", "B", "B", "B", "B", "B", "B", "B"], "cartesian_positions_angstrom": [[-6.94, 7.845, -17.731], [2.393, 7.847, -17.728], [-0.368, 2.312, -17.718], [-4.174, 13.369, -17.718], [1.016, 5.076, -17.709], [-5.558, 10.612, -17.706], [-1.058, 13.377, -17.69], [-2.098, 5.08, -17.686], [0.659, 10.617, -17.688], [-3.82, 7.847, -17.683], [-0.718, 7.847, -17.678], [-2.448, 10.613, -17.67], [-4.299, 15.218, -16.14], [-0.249, 0.466, -16.135], [-7.07, 9.692, -16.118], [2.276, 9.701, -16.115], [-5.331, 6.916, -16.099], [-2.675, 14.295, -16.106], [2.521, 5.999, -16.101], [-5.681, 12.448, -16.098], [0.9, 6.925, -16.086], [-0.478, 4.152, -16.081], [-5.444, 8.772, -16.075], [1.124, 3.235, -16.075], [-1.976, 3.235, -16.067], [-2.572, 12.454, -16.068], [-3.609, 4.162, -16.061], [0.786, 8.771, -16.048], [-3.954, 9.693, -16.046], [-2.211, 6.922, -16.039], [-0.585, 5.995, -16.037], [-4.071, 11.535, -16.042], [-0.84, 9.691, -16.028], [-3.704, 5.992, -16.027], [-0.948, 11.54, -16.015], [-2.325, 8.762, -16.002], [-6.972, 7.836, -14.655], [2.436, 7.853, -14.622], [-4.181, 13.386, -14.574], [-0.375, 2.28, -14.552], [-5.612, 10.596, -14.525], [1.063, 5.078, -14.534], [0.684, 10.64, -14.524], [-3.857, 7.835, -14.493], [-2.066, 5.048, -14.493], [-1.112, 13.416, -14.507], [-2.477, 10.628, -14.452], [-0.691, 7.819, -14.436], [-2.293, 6.866, -12.581], [-0.762, 9.693, -12.6], [-0.375, 4.082, -12.626], [-7.368, 9.348, -12.565], [-4.112, 9.653, -12.563], [1.182, 6.991, -12.565], [-3.706, 4.212, -12.6], [-2.727, 12.648, -12.468], [2.346, 9.454, -12.375], [-5.55, 7.237, -12.408], [-5.553, 12.56, -12.347], [-2.179, 10.533, -10.441], [-2.064, 5.418, -10.27], [-6.308, 10.751, -10.322], [2.025, 5.804, -10.2], [-6.157, 6.272, -10.101], [2.029, 10.745, -10.146], [-4.2, 10.383, -8.73], [-0.053, 6.194, -8.684], [-4.167, 14.568, -8.685], [-0.116, 10.454, -8.686], [-4.052, 6.153, -8.619], [-0.005, 2.151, -8.626], [-0.029, 12.447, -7.219], [-4.125, 8.287, -7.314], [-4.143, 12.454, -7.303], [0.017, 0.047, -7.29], [0.02, 4.183, -7.23], [-0.007, 8.338, -7.355], [-2.106, 12.463, -5.904], [-6.206, 8.308, -5.942], [2.108, 4.16, -5.915], [2.071, 8.314, -5.958], [-2.079, 4.145, -5.9], [-2.06, 8.31, -5.942], [-2.077, 10.385, -4.323], [-2.077, 14.54, -4.323], [-6.231, 10.385, -4.323], [2.077, 6.231, -4.323], [2.077, 10.385, -4.323], [-2.077, 6.231, -4.323], [0.0, 10.385, -2.726], [-4.154, 6.231, -2.726], [-4.154, 10.385, -2.726], [-4.154, 14.54, -2.726], [0.0, 2.077, -2.726], [0.0, 6.231, -2.726], [0.0, 12.462, -1.363], [-4.154, 8.308, -1.363], [-4.154, 12.462, -1.363], [0.0, 0.0, -1.363], [0.0, 4.154, -1.363], [0.0, 8.308, -1.363], [-2.077, 12.462, 0.0], [-6.231, 8.308, 0.0], [2.077, 4.154, 0.0], [2.077, 8.308, 0.0], [-2.077, 4.154, 0.0], [-2.077, 8.308, 0.0], [-2.077, 10.385, 1.597], [-2.077, 14.54, 1.597], [-6.231, 10.385, 1.597], [2.077, 6.231, 1.597], [2.077, 10.385, 1.597], [-2.077, 6.231, 1.597], [0.0, 10.385, 3.195], [-4.154, 6.231, 3.195], [-4.154, 10.385, 3.195], [-4.154, 14.54, 3.195], [0.0, 2.077, 3.195], [0.0, 6.231, 3.195], [0.0, 12.462, 4.557], [-4.154, 8.308, 4.557], [-4.154, 12.462, 4.557], [0.0, 0.0, 4.557], [0.0, 4.154, 4.557], [0.0, 8.308, 4.557], [-2.102, 12.38, 5.967], [-6.221, 8.419, 5.964], [2.041, 4.096, 5.99], [2.078, 8.351, 5.889], [-2.052, 4.148, 5.966], [-2.054, 8.332, 5.889], [-2.258, 14.55, 7.33], [1.739, 6.276, 7.382], [-1.79, 6.273, 7.455], [-1.307, 10.317, 7.475], [1.51, 10.377, 7.482], [-6.197, 10.415, 7.8], [-4.547, 14.54, 9.41], [0.193, 6.286, 9.619], [-3.029, 6.686, 9.718], [-5.676, 6.573, 9.786], [-0.236, 12.364, 9.91], [-0.995, 3.921, 9.912], [-7.571, 9.28, 9.93], [-4.613, 11.412, 9.919], [-1.788, 9.287, 9.962], [1.638, 9.28, 9.961], [0.001, 10.322, 11.771], [-0.942, 1.998, 11.794], [1.768, 7.484, 11.836], [-2.71, 4.761, 11.861], [-1.364, 7.527, 11.869], [-3.368, 15.8, 11.875], [-3.125, 10.331, 11.89], [-6.154, 10.304, 11.912], [-1.698, 13.08, 11.943], [0.39, 4.783, 11.934], [-4.447, 7.516, 11.943], [-4.812, 13.069, 11.941], [-2.604, 2.902, 13.35], [0.168, 8.46, 13.356], [3.28, 8.449, 13.364], [1.66, 9.376, 13.36], [-1.573, 11.22, 13.399], [0.516, 2.91, 13.401], [-1.456, 9.381, 13.396], [-0.072, 12.137, 13.407], [-1.21, 5.677, 13.407], [-7.689, 9.368, 13.408], [-4.332, 5.677, 13.417], [-6.072, 8.461, 13.42], [-2.944, 8.464, 13.417], [-1.11, 3.826, 13.416], [0.277, 6.618, 13.423], [-4.92, 14.928, 13.426], [-4.574, 9.38, 13.432], [-2.834, 6.603, 13.434], [-6.305, 12.146, 13.432], [-3.202, 12.153, 13.444], [1.903, 5.69, 13.438], [-3.306, 13.999, 13.446], [-5.96, 6.611, 13.458], [-4.689, 11.239, 13.461], [0.053, 10.296, 15.015], [-0.994, 1.984, 15.018], [1.779, 7.543, 15.031], [-2.72, 4.753, 15.034], [-1.331, 7.538, 15.035], [-3.064, 10.301, 15.042], [-6.191, 10.299, 15.042], [-3.419, 15.847, 15.049], [0.39, 4.761, 15.049], [-1.68, 13.067, 15.056], [-4.448, 7.532, 15.062], [-4.804, 13.076, 15.062], [-1.448, 9.378, 16.676], [0.278, 6.612, 16.677], [-6.306, 12.15, 16.688], [-4.569, 9.38, 16.685], [-2.833, 6.607, 16.679], [-1.109, 3.838, 16.679], [-7.691, 9.383, 16.682], [-5.954, 6.61, 16.687], [-0.065, 12.144, 16.678], [1.661, 9.381, 16.673], [-4.921, 14.924, 16.684], [-3.185, 12.148, 16.689], [-1.562, 11.221, 16.681], [0.166, 8.456, 16.676], [1.891, 5.691, 16.686], [-4.683, 11.224, 16.686], [-2.946, 8.455, 16.685], [-1.22, 5.686, 16.68], [0.505, 2.917, 16.681], [-6.066, 8.456, 16.687], [-4.331, 5.683, 16.686], [-2.605, 2.913, 16.674], [3.276, 8.458, 16.682], [-3.297, 13.995, 16.69], [-3.062, 10.3, 18.318], [-1.331, 7.533, 18.319], [0.389, 4.766, 18.323], [-6.188, 10.304, 18.319], [-4.447, 7.531, 18.315], [-2.718, 4.759, 18.319], [-0.998, 1.995, 18.317], [-3.419, 15.844, 18.315], [-1.679, 13.066, 18.318], [0.051, 10.299, 18.316], [1.774, 7.538, 18.322], [-4.802, 13.074, 18.32], [-1.448, 9.378, 19.964], [0.277, 6.613, 19.966], [-6.306, 12.155, 19.953], [-4.567, 9.38, 19.946], [-2.83, 6.607, 19.957], [-1.108, 3.841, 19.964], [-7.692, 9.385, 19.951], [-5.954, 6.608, 19.944], [-0.064, 12.144, 19.96], [1.659, 9.382, 19.968], [-4.923, 14.923, 19.951], [-3.184, 12.148, 19.948], [-1.56, 11.219, 19.953], [0.165, 8.457, 19.965], [1.891, 5.691, 19.959], [-4.68, 11.226, 19.947], [-2.942, 8.453, 19.949], [-1.219, 5.688, 19.964], [0.504, 2.921, 19.958], [-6.066, 8.457, 19.941], [-4.33, 5.682, 19.949], [-2.607, 2.916, 19.963], [3.273, 8.461, 19.957], [-3.296, 13.994, 19.946]]}, "structure_relaxed_in_r2scan": {"lattice_angstrom": [[4.154, 8.308, 0.0], [-8.308, 8.308, 0.0], [2.5, -0.303, 39.276]], "species": ["Ta", "Ta", "Ta", "Ta", "Ta", "Ta", "Ta", "Ta", "Ta", "Ta", "Ta", "Ta", "B", "B", "B", "B", "B", "B", "B", "B", "B", "B", "B", "B", "B", "B", "B", "B", "B", "B", "B", "B", "B", "B", "B", "B", "Ta", "Ta", "Ta", "Ta", "Ta", "Ta", "Ta", "Ta", "Ta", "Ta", "Ta", "Ta", "As", "As", "As", "As", "As", "As", "As", "As", "Ga", "Ga", "Ga", "In", "In", "In", "In", "In", "In", "As", "As", "As", "As", "As", "As", "Ga", "Ga", "Ga", "Ga", "Ga", "Ga", "As", "As", "As", "As", "As", "As", "In", "In", "In", "In", "In", "In", "As", "As", "As", "As", "As", "As", "Ga", "Ga", "Ga", "Ga", "Ga", "Ga", "As", "As", "As", "As", "As", "As", "In", "In", "In", "In", "In", "In", "As", "As", "As", "As", "As", "As", "Ga", "Ga", "Ga", "Ga", "Ga", "Ga", "As", "As", "As", "As", "As", "As", "In", "In", "In", "In", "In", "In", "In", "Ga", "Ga", "Ga", "As", "As", "As", "As", "As", "As", "Ta", "Ta", "Ta", "Ta", "Ta", "Ta", "Ta", "Ta", "Ta", "Ta", "Ta", "Ta", "B", "B", "B", "B", "B", "B", "B", "B", "B", "B", "B", "B", "B", "B", "B", "B", "B", "B", "B", "B", "B", "B", "B", "B", "Ta", "Ta", "Ta", "Ta", "Ta", "Ta", "Ta", "Ta", "Ta", "Ta", "Ta", "Ta", "B", "B", "B", "B", "B", "B", "B", "B", "B", "B", "B", "B", "B", "B", "B", "B", "B", "B", "B", "B", "B", "B", "B", "B", "Ta", "Ta", "Ta", "Ta", "Ta", "Ta", "Ta", "Ta", "Ta", "Ta", "Ta", "Ta", "B", "B", "B", "B", "B", "B", "B", "B", "B", "B", "B", "B", "B", "B", "B", "B", "B", "B", "B", "B", "B", "B", "B", "B"], "cartesian_positions_angstrom": [[-6.939, 7.827, -17.749], [2.388, 7.846, -17.752], [-0.376, 2.31, -17.736], [-4.184, 13.372, -17.726], [1.014, 5.079, -17.719], [-5.558, 10.61, -17.711], [-1.059, 13.37, -17.705], [-2.096, 5.076, -17.702], [0.658, 10.617, -17.699], [-3.822, 7.846, -17.694], [-0.716, 7.835, -17.686], [-2.452, 10.611, -17.665], [-4.309, 15.218, -16.139], [-0.247, 0.461, -16.141], [-7.066, 9.675, -16.113], [2.272, 9.69, -16.095], [-5.332, 6.916, -16.079], [-2.672, 14.294, -16.108], [2.521, 5.995, -16.101], [-5.682, 12.443, -16.086], [0.898, 6.923, -16.079], [-0.476, 4.141, -16.1], [-5.439, 8.766, -16.078], [1.125, 3.229, -16.082], [-1.98, 3.225, -16.053], [-2.588, 12.465, -16.066], [-3.607, 4.154, -16.07], [0.784, 8.76, -16.037], [-3.954, 9.686, -16.05], [-2.211, 6.914, -16.039], [-0.59, 5.994, -16.028], [-4.079, 11.545, -16.048], [-0.839, 9.682, -16.038], [-3.703, 5.989, -16.036], [-0.948, 11.534, -16.035], [-2.326, 8.758, -16.014], [-6.995, 7.825, -14.668], [2.435, 7.833, -14.624], [-4.189, 13.415, -14.583], [-0.35, 2.277, -14.568], [-5.592, 10.565, -14.532], [1.049, 5.069, -14.558], [0.647, 10.633, -14.534], [-3.847, 7.832, -14.509], [-2.073, 5.036, -14.488], [-1.109, 13.386, -14.531], [-2.489, 10.624, -14.465], [-0.699, 7.83, -14.422], [-2.307, 6.842, -12.574], [-0.817, 9.684, -12.61], [-0.38, 4.033, -12.641], [-7.456, 9.258, -12.57], [-4.097, 9.654, -12.582], [1.197, 6.986, -12.566], [-3.721, 4.159, -12.621], [-2.73, 12.665, -12.503], [2.267, 9.521, -12.375], [-5.54, 7.181, -12.448], [-5.693, 12.53, -12.377], [-2.099, 10.643, -10.41], [-2.064, 5.387, -10.186], [-6.33, 10.69, -10.387], [2.057, 5.852, -10.214], [-6.134, 6.331, -10.106], [2.061, 10.797, -10.106], [-4.194, 10.392, -8.77], [-0.02, 6.219, -8.666], [-4.148, 14.577, -8.675], [-0.082, 10.444, -8.637], [-4.055, 6.186, -8.574], [0.028, 2.134, -8.599], [-0.025, 12.454, -7.207], [-4.121, 8.316, -7.311], [-4.144, 12.447, -7.316], [0.026, 0.047, -7.276], [0.031, 4.193, -7.232], [0.01, 8.328, -7.334], [-2.11, 12.464, -5.902], [-6.2, 8.313, -5.932], [2.113, 4.161, -5.91], [2.084, 8.316, -5.942], [-2.068, 4.149, -5.898], [-2.056, 8.312, -5.935], [-2.077, 10.385, -4.323], [-2.077, 14.54, -4.323], [-6.231, 10.385, -4.323], [2.077, 6.231, -4.323], [2.077, 10.385, -4.323], [-2.077, 6.231, -4.323], [0.0, 10.385, -2.726], [-4.154, 6.231, -2.726], [-4.154, 10.385, -2.726], [-4.154, 14.54, -2.726], [0.0, 2.077, -2.726], [0.0, 6.231, -2.726], [0.0, 12.462, -1.363], [-4.154, 8.308, -1.363], [-4.154, 12.462, -1.363], [0.0, 0.0, -1.363], [0.0, 4.154, -1.363], [0.0, 8.308, -1.363], [-2.077, 12.462, 0.0], [-6.231, 8.308, 0.0], [2.077, 4.154, 0.0], [2.077, 8.308, 0.0], [-2.077, 4.154, 0.0], [-2.077, 8.308, 0.0], [-2.077, 10.385, 1.597], [-2.077, 14.54, 1.597], [-6.231, 10.385, 1.597], [2.077, 6.231, 1.597], [2.077, 10.385, 1.597], [-2.077, 6.231, 1.597], [0.0, 10.385, 3.195], [-4.154, 6.231, 3.195], [-4.154, 10.385, 3.195], [-4.154, 14.54, 3.195], [0.0, 2.077, 3.195], [0.0, 6.231, 3.195], [0.0, 12.462, 4.557], [-4.154, 8.308, 4.557], [-4.154, 12.462, 4.557], [0.0, 0.0, 4.557], [0.0, 4.154, 4.557], [0.0, 8.308, 4.557], [-2.115, 12.386, 5.958], [-6.217, 8.402, 5.95], [2.026, 4.1, 5.976], [2.077, 8.34, 5.879], [-2.053, 4.132, 5.945], [-2.069, 8.305, 5.882], [-2.27, 14.544, 7.37], [1.788, 6.27, 7.416], [-1.889, 6.238, 7.48], [-1.321, 10.299, 7.436], [1.463, 10.363, 7.465], [-6.177, 10.403, 7.77], [-4.596, 14.634, 9.471], [0.186, 6.369, 9.679], [-3.022, 6.681, 9.767], [-5.689, 6.548, 9.811], [-0.236, 12.324, 9.928], [-0.982, 3.925, 9.921], [-7.56, 9.304, 9.932], [-4.646, 11.356, 9.949], [-1.75, 9.314, 9.962], [1.623, 9.27, 9.963], [0.032, 10.317, 11.796], [-0.943, 1.991, 11.809], [1.765, 7.509, 11.86], [-2.7, 4.764, 11.884], [-1.36, 7.554, 11.895], [-3.362, 15.814, 11.89], [-3.119, 10.338, 11.877], [-6.143, 10.294, 11.919], [-1.658, 13.079, 11.965], [0.384, 4.791, 11.937], [-4.443, 7.535, 11.964], [-4.789, 13.062, 11.928], [-2.588, 2.913, 13.368], [0.185, 8.465, 13.378], [3.294, 8.449, 13.372], [1.673, 9.382, 13.385], [-1.556, 11.225, 13.404], [0.528, 2.915, 13.394], [-1.441, 9.386, 13.404], [-0.062, 12.151, 13.427], [-1.191, 5.686, 13.409], [-7.686, 9.372, 13.418], [-4.32, 5.698, 13.424], [-6.06, 8.472, 13.433], [-2.932, 8.478, 13.432], [-1.097, 3.833, 13.425], [0.281, 6.626, 13.419], [-4.914, 14.93, 13.412], [-4.567, 9.386, 13.43], [-2.834, 6.623, 13.424], [-6.294, 12.151, 13.421], [-3.194, 12.161, 13.438], [1.923, 5.688, 13.433], [-3.292, 14.005, 13.441], [-5.952, 6.623, 13.448], [-4.676, 11.25, 13.464], [0.067, 10.304, 15.027], [-0.987, 1.998, 15.022], [1.774, 7.554, 15.044], [-2.709, 4.768, 15.054], [-1.32, 7.537, 15.053], [-3.05, 10.309, 15.059], [-6.189, 10.318, 15.059], [-3.412, 15.853, 15.058], [0.414, 4.75, 15.08], [-1.671, 13.074, 15.077], [-4.442, 7.537, 15.074], [-4.796, 13.082, 15.089], [-1.441, 9.382, 16.672], [0.286, 6.615, 16.672], [-6.298, 12.154, 16.684], [-4.566, 9.389, 16.679], [-2.826, 6.613, 16.677], [-1.099, 3.835, 16.676], [-7.685, 9.384, 16.673], [-5.95, 6.618, 16.686], [-0.055, 12.147, 16.676], [1.671, 9.384, 16.67], [-4.916, 14.929, 16.677], [-3.18, 12.156, 16.685], [-1.547, 11.224, 16.685], [0.179, 8.46, 16.68], [1.9, 5.697, 16.692], [-4.673, 11.23, 16.684], [-2.932, 8.459, 16.685], [-1.204, 5.687, 16.679], [0.514, 2.918, 16.678], [-6.06, 8.464, 16.682], [-4.318, 5.689, 16.69], [-2.592, 2.921, 16.667], [3.284, 8.464, 16.677], [-3.286, 14.002, 16.693], [-3.059, 10.308, 18.31], [-1.32, 7.536, 18.318], [0.406, 4.774, 18.319], [-6.181, 10.305, 18.316], [-4.435, 7.534, 18.303], [-2.711, 4.767, 18.314], [-0.986, 2.003, 18.314], [-3.409, 15.854, 18.311], [-1.672, 13.074, 18.307], [0.057, 10.312, 18.306], [1.782, 7.541, 18.318], [-4.788, 13.072, 18.319], [-1.442, 9.38, 19.951], [0.289, 6.609, 19.961], [-6.299, 12.158, 19.949], [-4.56, 9.382, 19.936], [-2.826, 6.613, 19.948], [-1.101, 3.841, 19.957], [-7.686, 9.387, 19.943], [-5.952, 6.615, 19.925], [-0.058, 12.147, 19.952], [1.666, 9.384, 19.962], [-4.914, 14.922, 19.942], [-3.179, 12.15, 19.94], [-1.551, 11.223, 19.94], [0.174, 8.462, 19.956], [1.897, 5.697, 19.95], [-4.673, 11.229, 19.937], [-2.933, 8.462, 19.934], [-1.21, 5.693, 19.95], [0.511, 2.928, 19.94], [-6.056, 8.461, 19.92], [-4.321, 5.686, 19.928], [-2.602, 2.922, 19.946], [3.278, 8.465, 19.944], [-3.288, 13.999, 19.925]]}}, {"contact_face": "(10-10)", "contact_strains_percent": [6.3, -0.7], "area_angstrom2": 86.3, "formula": "As47B78Ga20In20Ta48", "electron_barrier_eV": -0.01, "hole_barrier_eV": 0.53, "interface_energy_J_per_m2": 1.3, "rough_electron_barriers_at_the_semiconductors_upper_and_lower_faces_from_the_field_in_its_middle_eV": [-0.09, 0.07], "k_mesh": [4, 4, 1], "largest_force_eV_per_angstrom": 0.102, "relaxation_settled": true, "thickest_mixed_layer_angstrom": 0.0, "contact_atoms": 126, "contact_atoms_over_3.6_angstrom_from_the_semiconductors": 86, "structure_from_the_learned_potential": {"lattice_angstrom": [[4.154, 8.308, 0.0], [-8.308, 4.154, 0.0], [-1.801, -0.477, 40.319]], "species": ["Ta", "Ta", "Ta", "Ta", "Ta", "Ta", "Ta", "Ta", "B", "B", "B", "B", "B", "B", "B", "B", "B", "B", "B", "B", "B", "B", "Ta", "Ta", "Ta", "Ta", "Ta", "Ta", "Ta", "Ta", "As", "As", "As", "As", "As", "In", "In", "In", "In", "As", "As", "As", "As", "As", "In", "Ga", "Ga", "Ga", "Ga", "Ga", "As", "As", "As", "As", "As", "In", "In", "In", "In", "In", "As", "As", "As", "As", "As", "Ga", "Ga", "Ga", "Ga", "Ga", "As", "As", "As", "As", "As", "In", "In", "In", "In", "In", "As", "As", "As", "As", "As", "Ga", "Ga", "Ga", "Ga", "Ga", "As", "As", "As", "As", "As", "In", "In", "In", "In", "In", "As", "As", "As", "As", "As", "Ga", "Ga", "Ga", "Ga", "Ga", "As", "As", "As", "As", "As", "As", "As", "Ta", "Ta", "Ta", "Ta", "Ta", "Ta", "Ta", "Ta", "B", "B", "B", "B", "B", "B", "B", "B", "B", "B", "B", "B", "B", "B", "B", "B", "Ta", "Ta", "Ta", "Ta", "Ta", "Ta", "Ta", "Ta", "B", "B", "B", "B", "B", "B", "B", "B", "B", "B", "B", "B", "B", "B", "B", "B", "Ta", "Ta", "Ta", "Ta", "Ta", "Ta", "Ta", "Ta", "B", "B", "B", "B", "B", "B", "B", "B", "B", "B", "B", "B", "B", "B", "B", "B", "Ta", "Ta", "Ta", "Ta", "Ta", "Ta", "Ta", "Ta", "B", "B", "B", "B", "B", "B", "B", "B", "B", "B", "B", "B", "B", "B", "B", "B"], "cartesian_positions_angstrom": [[-5.631, 4.827, -15.867], [0.657, 6.94, -15.864], [1.652, 3.813, -15.858], [-0.405, 10.042, -15.857], [3.757, 7.96, -15.826], [-1.459, 2.811, -15.816], [-3.526, 8.977, -15.821], [-2.493, 5.884, -15.77], [-1.403, 7.976, -14.964], [-0.356, 4.894, -14.963], [-3.586, 3.802, -14.961], [-4.627, 6.9, -14.956], [-2.491, 11.069, -14.962], [1.685, 9.018, -14.966], [2.712, 5.888, -14.964], [0.626, 1.725, -14.939], [0.124, 8.484, -14.11], [-6.133, 6.394, -14.056], [-0.918, 1.246, -14.084], [1.141, 5.401, -14.052], [-5.059, 3.271, -14.022], [-4.036, 10.533, -13.988], [-4.118, 5.336, -13.321], [-1.944, 9.534, -13.315], [-0.921, 6.438, -13.304], [-3.002, 2.244, -13.301], [2.186, 7.449, -13.316], [0.164, 3.352, -13.272], [-5.185, 8.47, -13.28], [-7.022, 4.315, -13.261], [-2.014, 4.318, -11.947], [-3.088, 7.512, -12.056], [0.11, 8.515, -11.912], [-0.768, 1.055, -11.918], [1.605, 3.848, -11.212], [-6.035, 5.575, -10.535], [-2.231, 10.688, -10.609], [2.202, 6.353, -10.555], [-2.071, 6.245, -9.911], [0.221, 2.047, -8.62], [-4.144, 10.426, -8.751], [-0.185, 10.452, -8.733], [0.191, 6.297, -8.69], [-4.268, 6.133, -8.579], [-2.029, 2.416, -9.867], [-4.173, 4.114, -7.202], [-4.167, 8.345, -7.358], [-0.052, -0.021, -7.285], [0.093, 4.18, -7.299], [-0.028, 8.35, -7.316], [-6.273, 4.141, -5.9], [2.124, 4.17, -5.918], [2.036, 8.317, -5.928], [-2.028, 4.144, -5.942], [-2.098, 8.31, -5.957], [-2.077, 10.385, -4.323], [-6.231, 6.231, -4.323], [2.077, 6.231, -4.323], [-2.077, 2.077, -4.323], [-2.077, 6.231, -4.323], [-4.154, 2.077, -2.726], [-4.154, 6.231, -2.726], [-4.154, 10.385, -2.726], [0.0, 2.077, -2.726], [0.0, 6.231, -2.726], [-4.154, 4.154, -1.363], [-4.154, 8.308, -1.363], [0.0, 0.0, -1.363], [0.0, 4.154, -1.363], [0.0, 8.308, -1.363], [-6.231, 4.154, 0.0], [2.077, 4.154, 0.0], [2.077, 8.308, 0.0], [-2.077, 4.154, 0.0], [-2.077, 8.308, 0.0], [-2.077, 10.385, 1.597], [-6.231, 6.231, 1.597], [2.077, 6.231, 1.597], [-2.077, 2.077, 1.597], [-2.077, 6.231, 1.597], [-4.154, 2.077, 3.195], [-4.154, 6.231, 3.195], [-4.154, 10.385, 3.195], [0.0, 2.077, 3.195], [0.0, 6.231, 3.195], [-4.154, 4.154, 4.557], [-4.154, 8.308, 4.557], [0.0, 0.0, 4.557], [0.0, 4.154, 4.557], [0.0, 8.308, 4.557], [-6.266, 4.168, 5.94], [2.083, 4.138, 5.936], [2.113, 8.256, 5.963], [-2.06, 4.102, 5.925], [-2.097, 8.329, 5.915], [-2.092, 6.216, 7.437], [-6.283, 6.238, 7.55], [-2.252, 10.4, 7.519], [-1.98, 2.03, 7.549], [2.222, 6.163, 7.577], [-0.04, 10.419, 8.929], [0.009, 6.361, 9.001], [-4.172, 6.116, 9.112], [0.042, 2.224, 9.309], [-4.145, 10.439, 9.373], [-0.057, 8.43, 10.305], [-3.712, 8.203, 10.221], [-0.309, 4.413, 10.426], [-3.956, 4.027, 10.413], [-0.106, 0.842, 11.382], [-1.897, 8.034, 11.826], [1.647, 9.025, 11.876], [-2.178, 4.338, 12.271], [-5.27, 3.267, 12.511], [0.856, 5.493, 12.553], [-6.228, 6.524, 12.55], [-4.293, 10.566, 12.581], [-7.36, 4.366, 13.887], [-1.275, 6.423, 13.907], [-3.172, 2.3, 13.92], [-2.21, 9.554, 13.946], [-0.148, 3.351, 13.961], [1.947, 7.498, 13.975], [-4.246, 5.376, 13.984], [-5.354, 8.568, 14.009], [-1.13, 1.262, 14.689], [-3.285, 7.48, 14.692], [-0.142, 8.518, 14.689], [-6.349, 6.451, 14.745], [-5.3, 3.318, 14.779], [0.88, 5.424, 14.78], [-4.279, 10.614, 14.78], [-2.207, 4.363, 14.793], [0.402, 1.771, 15.61], [1.432, 9.055, 15.623], [-1.7, 7.995, 15.618], [-2.722, 11.134, 15.632], [-4.806, 6.962, 15.636], [-0.659, 4.89, 15.638], [-3.76, 3.842, 15.648], [2.458, 5.934, 15.66], [0.371, 6.97, 16.501], [-0.65, 10.077, 16.5], [3.509, 8.014, 16.507], [-5.838, 4.89, 16.51], [1.421, 3.848, 16.509], [-3.76, 9.051, 16.513], [-1.678, 2.81, 16.518], [-2.728, 5.925, 16.524], [1.428, 9.047, 17.403], [2.463, 5.93, 17.419], [-2.728, 11.125, 17.411], [-1.695, 8.005, 17.404], [-0.648, 4.89, 17.419], [0.394, 1.773, 17.404], [-4.806, 6.968, 17.411], [-3.768, 3.847, 17.42], [-0.133, 8.527, 18.295], [0.906, 5.412, 18.3], [-4.287, 10.605, 18.299], [-3.249, 7.487, 18.301], [-2.208, 4.37, 18.3], [-1.17, 1.256, 18.298], [-6.364, 6.446, 18.301], [-5.327, 3.33, 18.299], [-1.172, 6.452, 19.178], [-0.131, 3.33, 19.182], [-5.325, 8.52, 19.182], [-4.289, 5.411, 19.181], [-3.248, 2.295, 19.179], [1.943, 7.491, 19.178], [-7.405, 4.373, 19.181], [-2.211, 9.562, 19.177], [-0.132, 8.532, 20.06], [0.909, 5.408, 20.063], [-4.289, 10.598, 20.062], [-3.249, 7.484, 20.065], [-2.211, 4.375, 20.065], [-1.175, 1.258, 20.062], [-6.364, 6.443, 20.067], [-5.328, 3.335, 20.065], [-1.687, 8.01, 20.942], [-0.649, 4.894, 20.941], [2.464, 5.923, 20.945], [-4.807, 6.96, 20.956], [-3.772, 3.859, 20.953], [1.424, 9.052, 20.947], [0.379, 1.772, 20.946], [-2.734, 11.118, 20.942], [-2.733, 5.931, 21.837], [-1.699, 2.823, 21.83], [1.428, 3.844, 21.831], [-5.848, 4.89, 21.842], [-0.65, 10.096, 21.831], [0.394, 6.973, 21.822], [3.494, 8.002, 21.824], [-3.772, 9.033, 21.831], [-1.685, 8.012, 22.699], [-0.646, 4.894, 22.697], [2.466, 5.916, 22.715], [-4.807, 6.951, 22.731], [-3.776, 3.872, 22.727], [1.424, 9.059, 22.72], [0.374, 1.772, 22.705], [-2.737, 11.115, 22.697], [-3.244, 7.48, 23.6], [-2.21, 4.389, 23.6], [0.914, 5.407, 23.59], [-6.376, 6.438, 23.605], [-5.335, 3.338, 23.601], [-0.12, 8.54, 23.589], [-1.183, 1.259, 23.598], [-4.295, 10.588, 23.59]]}, "structure_relaxed_in_r2scan": {"lattice_angstrom": [[4.154, 8.308, 0.0], [-8.308, 4.154, 0.0], [-1.796, -0.472, 40.327]], "species": ["Ta", "Ta", "Ta", "Ta", "Ta", "Ta", "Ta", "Ta", "B", "B", "B", "B", "B", "B", "B", "B", "B", "B", "B", "B", "B", "B", "Ta", "Ta", "Ta", "Ta", "Ta", "Ta", "Ta", "Ta", "As", "As", "As", "As", "As", "In", "In", "In", "In", "As", "As", "As", "As", "As", "In", "Ga", "Ga", "Ga", "Ga", "Ga", "As", "As", "As", "As", "As", "In", "In", "In", "In", "In", "As", "As", "As", "As", "As", "Ga", "Ga", "Ga", "Ga", "Ga", "As", "As", "As", "As", "As", "In", "In", "In", "In", "In", "As", "As", "As", "As", "As", "Ga", "Ga", "Ga", "Ga", "Ga", "As", "As", "As", "As", "As", "In", "In", "In", "In", "In", "As", "As", "As", "As", "As", "Ga", "Ga", "Ga", "Ga", "Ga", "As", "As", "As", "As", "As", "As", "As", "Ta", "Ta", "Ta", "Ta", "Ta", "Ta", "Ta", "Ta", "B", "B", "B", "B", "B", "B", "B", "B", "B", "B", "B", "B", "B", "B", "B", "B", "Ta", "Ta", "Ta", "Ta", "Ta", "Ta", "Ta", "Ta", "B", "B", "B", "B", "B", "B", "B", "B", "B", "B", "B", "B", "B", "B", "B", "B", "Ta", "Ta", "Ta", "Ta", "Ta", "Ta", "Ta", "Ta", "B", "B", "B", "B", "B", "B", "B", "B", "B", "B", "B", "B", "B", "B", "B", "B", "Ta", "Ta", "Ta", "Ta", "Ta", "Ta", "Ta", "Ta", "B", "B", "B", "B", "B", "B", "B", "B", "B", "B", "B", "B", "B", "B", "B", "B"], "cartesian_positions_angstrom": [[-5.612, 4.832, -15.87], [0.644, 6.926, -15.883], [1.654, 3.811, -15.854], [-0.399, 10.035, -15.875], [3.736, 7.963, -15.847], [-1.469, 2.774, -15.86], [-3.518, 8.99, -15.844], [-2.496, 5.885, -15.79], [-1.43, 7.949, -14.956], [-0.383, 4.867, -14.957], [-3.56, 3.794, -14.958], [-4.607, 6.907, -14.942], [-2.485, 11.07, -14.963], [1.672, 9.007, -14.962], [2.708, 5.894, -14.967], [0.625, 1.719, -14.937], [0.12, 8.478, -14.106], [-6.138, 6.375, -14.035], [-0.925, 1.256, -14.077], [1.132, 5.411, -14.031], [-5.065, 3.259, -13.982], [-4.037, 10.522, -14.014], [-4.12, 5.315, -13.335], [-1.96, 9.54, -13.316], [-0.912, 6.419, -13.302], [-3.007, 2.238, -13.294], [2.195, 7.428, -13.299], [0.129, 3.332, -13.283], [-5.155, 8.486, -13.304], [-7.056, 4.297, -13.268], [-2.041, 4.321, -11.939], [-3.101, 7.498, -12.063], [0.097, 8.501, -11.921], [-0.764, 1.041, -11.886], [1.588, 3.824, -11.226], [-6.077, 5.568, -10.473], [-2.181, 10.727, -10.636], [2.239, 6.305, -10.563], [-2.062, 6.256, -9.92], [0.206, 2.055, -8.59], [-4.11, 10.427, -8.75], [-0.196, 10.449, -8.712], [0.212, 6.297, -8.689], [-4.261, 6.144, -8.562], [-2.044, 2.411, -9.862], [-4.166, 4.12, -7.196], [-4.156, 8.346, -7.357], [-0.058, -0.026, -7.284], [0.098, 4.192, -7.296], [-0.027, 8.342, -7.314], [-6.276, 4.145, -5.894], [2.132, 4.172, -5.909], [2.034, 8.317, -5.918], [-2.025, 4.147, -5.934], [-2.096, 8.31, -5.945], [-2.077, 10.385, -4.323], [-6.231, 6.231, -4.323], [2.077, 6.231, -4.323], [-2.077, 2.077, -4.323], [-2.077, 6.231, -4.323], [-4.154, 2.077, -2.726], [-4.154, 6.231, -2.726], [-4.154, 10.385, -2.726], [0.0, 2.077, -2.726], [0.0, 6.231, -2.726], [-4.154, 4.154, -1.363], [-4.154, 8.308, -1.363], [0.0, 0.0, -1.363], [0.0, 4.154, -1.363], [0.0, 8.308, -1.363], [-6.231, 4.154, 0.0], [2.077, 4.154, 0.0], [2.077, 8.308, 0.0], [-2.077, 4.154, 0.0], [-2.077, 8.308, 0.0], [-2.077, 10.385, 1.597], [-6.231, 6.231, 1.597], [2.077, 6.231, 1.597], [-2.077, 2.077, 1.597], [-2.077, 6.231, 1.597], [-4.154, 2.077, 3.195], [-4.154, 6.231, 3.195], [-4.154, 10.385, 3.195], [0.0, 2.077, 3.195], [0.0, 6.231, 3.195], [-4.154, 4.154, 4.557], [-4.154, 8.308, 4.557], [0.0, 0.0, 4.557], [0.0, 4.154, 4.557], [0.0, 8.308, 4.557], [-6.257, 4.177, 5.916], [2.086, 4.159, 5.921], [2.106, 8.263, 5.946], [-2.063, 4.12, 5.916], [-2.096, 8.338, 5.915], [-2.079, 6.229, 7.454], [-6.278, 6.251, 7.527], [-2.231, 10.425, 7.52], [-1.988, 2.041, 7.532], [2.217, 6.182, 7.588], [-0.029, 10.43, 8.928], [0.016, 6.333, 9.024], [-4.177, 6.154, 9.093], [0.04, 2.198, 9.253], [-4.132, 10.484, 9.365], [-0.054, 8.429, 10.313], [-3.731, 8.237, 10.264], [-0.297, 4.348, 10.453], [-3.953, 4.062, 10.412], [-0.083, 0.682, 11.29], [-1.902, 8.049, 11.827], [1.671, 9.007, 11.867], [-2.169, 4.325, 12.234], [-5.246, 3.265, 12.487], [0.884, 5.5, 12.522], [-6.26, 6.525, 12.5], [-4.297, 10.538, 12.587], [-7.368, 4.345, 13.886], [-1.261, 6.412, 13.89], [-3.161, 2.313, 13.907], [-2.202, 9.572, 13.957], [-0.158, 3.363, 13.946], [1.948, 7.497, 13.98], [-4.25, 5.387, 13.971], [-5.35, 8.555, 13.995], [-1.126, 1.26, 14.661], [-3.274, 7.49, 14.67], [-0.137, 8.521, 14.703], [-6.36, 6.45, 14.748], [-5.311, 3.331, 14.782], [0.893, 5.416, 14.782], [-4.278, 10.612, 14.782], [-2.207, 4.37, 14.799], [0.4, 1.781, 15.598], [1.439, 9.064, 15.616], [-1.693, 7.992, 15.603], [-2.722, 11.146, 15.647], [-4.805, 6.953, 15.629], [-0.638, 4.872, 15.643], [-3.775, 3.864, 15.648], [2.467, 5.919, 15.665], [0.398, 6.949, 16.517], [-0.653, 10.104, 16.52], [3.51, 8.016, 16.524], [-5.857, 4.882, 16.54], [1.438, 3.865, 16.547], [-3.768, 9.055, 16.532], [-1.671, 2.807, 16.528], [-2.736, 5.931, 16.531], [1.427, 9.047, 17.411], [2.47, 5.931, 17.425], [-2.729, 11.124, 17.419], [-1.69, 8.007, 17.405], [-0.644, 4.895, 17.422], [0.391, 1.774, 17.408], [-4.798, 6.973, 17.419], [-3.764, 3.851, 17.42], [-0.128, 8.526, 18.289], [0.91, 5.41, 18.305], [-4.285, 10.605, 18.3], [-3.241, 7.488, 18.301], [-2.204, 4.374, 18.296], [-1.166, 1.258, 18.301], [-6.36, 6.453, 18.301], [-5.32, 3.335, 18.3], [-1.171, 6.448, 19.192], [-0.136, 3.332, 19.203], [-5.316, 8.53, 19.201], [-4.28, 5.411, 19.196], [-3.242, 2.301, 19.195], [1.959, 7.488, 19.183], [-7.393, 4.374, 19.195], [-2.206, 9.568, 19.183], [-0.13, 8.533, 20.054], [0.908, 5.406, 20.065], [-4.277, 10.605, 20.061], [-3.243, 7.486, 20.062], [-2.208, 4.376, 20.063], [-1.169, 1.259, 20.064], [-6.361, 6.445, 20.067], [-5.321, 3.335, 20.06], [-1.682, 8.01, 20.941], [-0.644, 4.896, 20.945], [2.467, 5.926, 20.952], [-4.804, 6.96, 20.963], [-3.77, 3.861, 20.957], [1.429, 9.052, 20.95], [0.384, 1.772, 20.951], [-2.728, 11.122, 20.944], [-2.73, 5.928, 21.824], [-1.69, 2.829, 21.82], [1.429, 3.842, 21.829], [-5.85, 4.892, 21.827], [-0.639, 10.093, 21.818], [0.389, 6.975, 21.815], [3.502, 8.001, 21.821], [-3.768, 9.04, 21.822], [-1.687, 8.014, 22.697], [-0.651, 4.896, 22.704], [2.474, 5.912, 22.723], [-4.796, 6.946, 22.739], [-3.776, 3.876, 22.73], [1.421, 9.062, 22.726], [0.382, 1.774, 22.712], [-2.723, 11.115, 22.696], [-3.244, 7.478, 23.609], [-2.218, 4.378, 23.607], [0.912, 5.407, 23.584], [-6.361, 6.444, 23.614], [-5.328, 3.335, 23.606], [-0.128, 8.531, 23.589], [-1.174, 1.264, 23.596], [-4.278, 10.593, 23.59]]}}], "notes_on_the_results": {"notes": ["in cells 1 and 4 the two interfaces together are rich in the semiconductor's anions, as the search could choose among a face's endings and add atoms; a real contact with fewer to draw on could have another barrier", "at electron barriers under 0.17 eV the Fermi level is inside r²SCAN's own conduction band, whose electrons may hold the barrier up", "the search could add or remove atoms at the chemical potentials given, as if from a reservoir, and the interface energy includes what that gained; had the two crystals been their only source, with pure elements left over or the alloy's proportions shifted, the same cells would give 2.07 J/m², or less if those elements reacted in turn", "along (001) this ordered alloy is a stack of pure planes, and the search tried only three of each face's four endings, so which parent compound's layer meets the contact, and a surplus of up to a plane, may come from that limit or from only a slight preference", "the calculated gap is 0.2 to 0.4 eV narrower than the measured one"]}, "run_times": ["structure search with the learned potential PET-MAD, 7 runs (121 to 264 atoms): 673 to 1,259 s each on 16 vCPUs (AMD EPYC).", "r²SCAN relaxation in our DFT code, 3 runs (245 to 264 atoms): 324 to 846 s each on 60 vCPUs (Intel Xeon).", "r²SCAN single point in our DFT code (264 atoms): 481 s on 60 vCPUs (AMD EPYC).", "r²SCAN single point in our DFT code, 3 runs (213 to 255 atoms): 151 to 363 s each on 60 vCPUs (AMD EPYC, Intel Xeon).", "r²SCAN relaxation in our DFT code (213 atoms): 361 s on 16 vCPUs (Intel Xeon)."]}